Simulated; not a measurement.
{"formula": "ScZr2C2", "space_group": "Immm", "property": "relaxed structure and formation energy", "method": {"name": "r²SCAN", "program": "dft", "known_error": "On alloys and other crystals with few anions or none in our tests, it missed measured formation enthalpies by 0.05 eV per atom and volumes by 1.5% on average. Its competing phases and elements may have used any of our builds. Put on one zero, their energies agreed within 0.13 meV per atom in nine of ten, but about one magnetic run in fifty ended in another state."}, "notes": ["A learned potential took the relaxation's first steps, and DFT finished it. No distortion of lower symmetry was looked for, except any that an order of spins or orbitals brings, so the crystal may be unstable against one.", "The hull is built from a list of measured and predicted phases of these elements, in the same method. Most of those were relaxed by a learned potential and then loosely by DFT, which in a few left the potential's cell as it was.", "In our tests the cohesive energies of 22 transition metals missed by 0.4 eV per atom on average, and a compound carries its elements' errors in proportion.", "The states at the Fermi level are averaged over about 0.1 eV.", "Our list of phases has no other structure of this formula, so none was compared."], "values": {"formation_energy_eV_per_atom": -0.773, "energy_above_hull_meV_per_atom": 58, "cohesive_energy_eV_per_atom": 6.9, "band_gap_eV": 0.0, "states_at_fermi_level_per_eV_per_atom": 0.43, "unenhanced_sommerfeld_coefficient_mJ_per_K2_per_mol_of_atoms": 1.0, "density_g_per_cm3": 5.32, "volume_Å3_per_atom": 15.69, "magnetic_order": "none", "dimensions_of_bonding": 3, "is_polar": false, "nearest_neighbours_Å": {"Zr–C": 2.25, "Sc–C": 2.39}, "neighbours": {"Sc": "4 C at 2.39 Å, 10 Zr (2 at 3.19 and 8 at 3.39 Å) and 2 Sc at 3.37 Å", "Zr": "4 C (2 at 2.25 and 2 at 2.35 Å), 5 Sc (1 at 3.19 and 4 at 3.39 Å) and 7 Zr (4 at 3.22, 2 at 3.37 and 1 at 3.55 Å)", "C": "4 Zr (2 at 2.25 and 2 at 2.35 Å) and 2 Sc at 2.39 Å"}, "lowest_mixture_of_other_formulas": [{"formula": "Zr6C5", "space_group": "C2/m", "share_of_atoms": 0.733, "formation_energy_eV_per_atom": -0.975, "structure_is_from": "Alexandria"}, {"formula": "Sc2C", "space_group": "R-3m", "share_of_atoms": 0.2, "formation_energy_eV_per_atom": -0.579, "structure_is_by_analogy": true}, {"formula": "Sc", "share_of_atoms": 0.067}], "energy_above_that_mixture_meV_per_atom": 58}, "structure": {"cell": {"a": 3.367, "b": 4.698, "c": 9.919}, "sites": [["Sc", "2a", 0, 0, 0], ["Zr", "4i", 0, 0, 0.3211], ["C", "4j", 0.5, 0, 0.1705]], "relaxed_in": "r²SCAN", "before_relaxation": {"source": "a calculated one from the Alexandria database", "space_group": "Immm", "cell": {"a": 3.374, "b": 4.71, "c": 9.927}, "sites": [["Sc", "2a", 0, 0, 0], ["Zr", "4i", 0, 0, 0.3217], ["C", "4j", 0.5, 0, 0.1697]]}}, "notes_on_the_results": {"notes": ["Through its 4 C, Sc shares edges with 2 Sc and 2 Zr, and corners with 12 Zr. Through its 4 C, Zr shares edges with 1 Sc and 4 Zr, and corners with 6 Sc and 4 Zr (Zr–C–Zr 97 to 176°).", "The formation energy is relative to hcp Sc (ferromagnetic in r²SCAN, unlike the real metal; the moments lower that metal by about 40 meV per Sc atom), ω-Zr (lower in r²SCAN than its usual form) and graphite.", "No lower state came from starting with parallel spins."]}, "run_times": {"relaxation_and_ground_state": ["The learned potential PET-MAD, first guess at the structure, which DFT may not use (5 atoms): 13 s on 4 vCPUs (Intel Xeon).", "r²SCAN single point, 5 runs (5 atoms): from 6 s (432 k-points, light settings) to 16 s (1,125 k-points) on 4 vCPUs (AMD EPYC), summing to 54 s.", "r²SCAN relaxation (5 atoms, 480 k-points, 6 steps): 15 s on 4 vCPUs (AMD EPYC).", "r²SCAN single point with band energies (5 atoms, 560 k-points, bands at 408 k-points): 15 s on 4 vCPUs (AMD EPYC).", "Together these used 6.5 vCPU-minutes."]}}